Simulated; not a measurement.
{"formula": "Hf3Bi2Te2", "space_group": "C2/m", "property": "Bader charges", "method": {"name": "r²SCAN+rVV10, with Bader's analysis of the density", "program": "our DFT code", "known_error": "In our tests on over 100 crystals, our DFT code's and VASP's mean charges of an element differed by 0.01 e in the median, and by about 0.3 e at most, in perchlorates, where our DFT code's match a calculation with all the electrons."}, "notes": ["Sites are numbered by element in the order of the structure's list, and are given only where an element's atoms differ by 0.05 e or more.", "A Bader charge is not an oxidation state: in a salt it's usually smaller, and in an alloy it also counts how the atoms share the space.", "Our own script averages the atoms' charges, and gives any maximum of the density on a bond between two like atoms of a non-metal or metalloid to those atoms.", "Electrons between the atoms, as in an electride, count as an atom's unless the density has a maximum there.", "The values leave out spin–orbit coupling."], "values": {"mean_charges_e": {"Hf": 1.46, "Bi": -1.17, "Te": -1.02}, "charges_of_unlike_sites_e": {"Hf1": 1.54, "Hf2": 1.42}, "mean_basin_volumes_Å3": {"Hf": 16.6, "Bi": 35.5, "Te": 34.2}}, "structure": {"cell": {"a": 13.956, "b": 3.972, "c": 7.07, "beta": 104.93}, "sites": [["Hf", "2a", 0, 0, 0], ["Hf", "4i", 0.2534, 0, 0.8074], ["Bi", "4i", 0.4055, 0, 0.203], ["Te", "4i", 0.1455, 0, 0.3675]], "relaxed_in": "r²SCAN+rVV10", "starting_structure": "a calculated one from the Alexandria database"}, "ground_state": {"method": "r²SCAN+rVV10", "program": "our DFT code", "energy_above_hull_meV_per_atom": 71, "magnetic_order": "none"}, "run_times": {"this_property": ["Our DFT code, r²SCAN+rVV10 single point with Bader charges (7 atoms, 525 k-points): 19 s on 16 vCPUs (AMD EPYC)."]}}